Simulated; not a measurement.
{"formula": "IrPS", "space_group": "P2_13", "property": "Pockels effect", "method": {"name": "r²SCAN perturbation theory for χ⁽²⁾, the Raman tensors, the Born charges and the vibrations at Γ, in a clamped cell at 0 K and at low optical frequency", "program": "The DFT code, with our own scripts for combining those by Veithen, Gonze and Ghosez's formula", "known_error": "In our tests on ten bulk crystals with gaps over 1.5 eV in r²SCAN, a main entry was typically 16% from the measured one and 0.6 to 1.3 times it, but three or four times off against films of AlN and GaN, and other entries were rougher."}, "notes": ["r is in Voigt's notation, with x, y and z along a, b and c. Symmetry gives the entries that aren't listed, and all change sign in the inverted crystal.", "Each largest value is over all polarisations of the light and directions of the field. The field's sense, which isn't given, is the one that makes r positive, and its parts' signs follow that.", "A field E changes the refractive index n by −n³rE/2.", "A direction in square brackets is a lattice vector's.", "The values leave out spin–orbit coupling.", "The remaining notes are on the crystal's structure and ground state.", "The gap in r²SCAN is typically 20 to 30% too narrow, by our tests."], "values": {"largest_r_pm_per_V": 0.01, "largest_n3r_pm_per_V": 0.65, "largest_n3r_over_the_permittivity_along_the_field_pm_per_V": 0.04, "of_the_largest_r": {"light_polarised": "along [111]", "field": "along [111]", "electrons_part_pm_per_V": -0.05, "ions_part_pm_per_V": 0.06, "clamped_permittivity_along_the_field": 15.6, "vibrations_that_give_most": [{"frequency_cm-1": 352, "part_pm_per_V": -0.05, "kinetic_energy": "78% on S and 16% on Ir"}, {"frequency_cm-1": 446, "part_pm_per_V": 0.05, "kinetic_energy": "73% on P and 26% on S"}, {"frequency_cm-1": 327, "part_pm_per_V": 0.04, "kinetic_energy": "48% on S, 40% on P and 12% on Ir"}]}, "r_pm_per_V": {"r41": -0.01}, "electrons_parts_pm_per_V": {"r41": 0.04}, "ions_parts_pm_per_V": {"r41": -0.05}, "refractive_index": 3.608}, "structure": {"cell": {"a": 5.667}, "sites": [["Ir", "4a", 0.2562, 0.2562, 0.2562], ["P", "4a", 0.8616, 0.8616, 0.8616], ["S", "4a", 0.64, 0.64, 0.64]], "relaxed_in": "r²SCAN", "starting_structure": "a calculated one from the Materials Project"}, "ground_state": {"method": "r²SCAN", "program": "dft", "energy_above_hull_meV_per_atom": 14, "magnetic_order": "none"}, "notes_on_the_results": {"notes": ["The electrons' response keeps r²SCAN's own gap, which is about 2.2 eV on its k-mesh, though a mesh can miss the band edges. The cell is clamped, as above its acoustic resonances, so the part that a piezoelectric strain adds is left out.", "The product n³r is largest for about the same light and field as r.", "The ratio of n³r to the clamped permittivity along the field is largest for about the same light and field as r.", "The remaining notes are on the crystal's structure and ground state.", "The crystal lies 14 meV per atom above another structure of this formula, one built by analogy with a form of IrSbS, in space group Pca2_1."]}, "run_times": {"this_property": ["r²SCAN DFPT Raman tensors and χ⁽²⁾ with their ground state (12 atoms, 4×4×4 k-mesh, 6×6×6 k-mesh for the density and further k-points of its own for the field's response): 38 s on 16 vCPUs (AMD EPYC).", "r²SCAN DFPT Γ-point phonons, permittivity and Born charges with their ground state (12 atoms, 5×5×5 k-mesh, further k-points of its own for the field's response): 25 s on 16 vCPUs (AMD EPYC).", "Together these used 17 vCPU-minutes."]}}